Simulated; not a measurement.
{"step": "Si–H + H′₂ → Si–H′ + HH′", "site": "a dangling bond on Si, backed by two Si and one O", "place": "0.6 Å into the Si from interface 1, the upper (001) face of Si under SiO₂", "stack": "HfO₂/SiO₂ on Si(001)", "series": ["a molecule that takes the H off one passivated site (at H102, a dangling bond on Si, backed by two Si and one O) in a stack of HfO₂/SiO₂ on Si(001), by the molecule", "the step X–H + H′₂ → X–H′ + HH′ (X is the site's own atom), at the dangling bonds in a stack of HfO₂/SiO₂ on Si(001)", "X–H + H′₂ → X–H′ + HH′ (X is the site's own atom), at the dangling bond that H102 leaves in a stack of HfO₂/SiO₂ on Si(001), and in stacks of the same bonding, by the channel's share of Ge"], "model": "The clean cell has 289 atoms and is 10.9 × 10.9 Å in the plane. It repeats 16 Å of Si, 6 Å of amorphous SiO₂, 10 Å of amorphous HfO₂ and 6 Å of amorphous SiO₂, with no vacuum. The cell is a periodic stack of 16 Å of Si(001), at its own r²SCAN lattice in the plane, and 10 Å of amorphous HfO₂, of about 9.5 g/cm³, with 6 Å of amorphous SiO₂ between them on each side. The channel's two faces have 24 Si–O and 4 Si–H bonds, and 2 Si–Si between their own atoms. The film has just enough oxygen to close every shell. The learned potentials NEP89 and PET-MAD melted the film and cooled it over about 160 ps, with restraints that kept the faces' chosen bonds, the layers and a small dipole, and kept it from crystallising. It was chosen from several such quenches for a clean gap and a weak field in the channel, in r²SCAN. r²SCAN made and undid 24 defects in it, to let it settle, and relaxed its atoms and its period. A real interface has many local structures, and this is only one model.", "method": "Plane-wave PAW DFT in our DFT code, with waves that fade out about a cutoff of 510 eV and end at 561, the one k-point (¼, ¼, ¼) and 0.01 eV of Gaussian smearing. A model of springs sketched routes for this step, with its possible partners and the sides from which they meet. PET-MAD and another learned potential followed those, and proposed 2 routes. The meta-GGA r²SCAN took a single point at each one's top, and relaxed the ends of each, with all atoms free in a fixed lattice. It ran a climbing-image nudged elastic band of five inner images on 1 of them. The screened hybrid HSE06 then relaxed that route's ends and band again. The values in the double range-separated hybrid HISS are single points on HSE06's structures. The values in r²SCAN+rVV10 and the GGA RPBE are single points on r²SCAN's structures. The periodic images of each stage's fitted dipole are removed by this study's own model of layered dielectrics. Every functional's start, top and end were solved with a search for lower electronic states. This is one step at one site of one model, and another mechanism can be lower. The energies have no vibrations, tunnelling or temperature.", "known_errors": "Against 10 measured activation energies of H₂'s reaction with dangling bonds and of the H's loss, with zero-point terms, HSE06 was 0.35 eV off on average (16% of their size). That missed our marks, but beat predicting no change between like cases. The others' mean misses were: HISS 0.36 eV (17%), r²SCAN 0.39 eV (18%). At the Si and Ge of a channel, its barriers counted from H₂ in the gas were on average 0.33 eV too low (21%), and its energies to free an H atom 0.48 eV too high (18%). Some of the measured barriers count from H₂ dissolved in the oxide, which could move that first error by 0.1 eV (6%) either way. Those are all in Si, SiGe, SiC or SiO₂, and no other material's, passivant's or step's energy was checked. In 162 cases drawn at random, a wider search from another seed found a top over 0.1 eV lower in r²SCAN for 11, by up to 1.05 eV (65% of its barrier). In 124 cases, VASP's r²SCAN barrier on the same structures differed by 0.01 eV on average (0.9%).", "notes": ["In HSE06 the path passes a well of at least 0.76 eV, so it is more than one step, and only one of its tops was climbed.", "In r²SCAN the path passes a well of at least 0.52 eV, so it is more than one step, and only one of its tops was climbed."], "conventions": "The reaction energy is the end's less the start's. Each is this route's own local minimum, with the reactants or the products side by side, and their lowest form can lie well under it. Atoms keep their numbers in the clean stack, but for added ones and the site's own H, which follow those, and z runs across the layers. Each near atom is given in one periodic image, so a bond may cross the cell's edge. An IAO charge is an atom's charge in our DFT code's intrinsic atomic orbitals.", "bonds_in_HSE06": {"broken": ["Si91–H290", "H291–H292"], "formed": ["Si91–H291", "H290–H292"]}, "barrier_eV": {"HSE06": 1.81, "HISS": 1.97, "r²SCAN": 1.77, "r²SCAN+rVV10": 1.76, "RPBE": 1.69}, "reverse_barrier_eV": {"HSE06": 2.23, "HISS": 2.4, "r²SCAN": 2.26, "r²SCAN+rVV10": 2.25, "RPBE": 2.21}, "reaction_energy_eV": {"HSE06": -0.42, "HISS": -0.42, "r²SCAN": -0.48, "r²SCAN+rVV10": -0.49, "RPBE": -0.52}, "eV over the neutral passivated site alone and H₂ in the gas": {"start": {"HSE06": 0.57, "HISS": 0.54, "r²SCAN": 0.57, "r²SCAN+rVV10": 0.48, "RPBE": 0.86}, "top": {"HSE06": 2.37, "HISS": 2.51, "r²SCAN": 2.35, "r²SCAN+rVV10": 2.25, "RPBE": 2.55}, "end": {"HSE06": 0.15, "HISS": 0.12, "r²SCAN": 0.09, "r²SCAN+rVV10": 0.0, "RPBE": 0.34}}, "agreement_of_the_functionals": {"spread_of_the_barrier": "0.28 eV, or 15% of HSE06's barrier", "all_give_the_reaction_energy_one_sign": true}, "paths": {"HSE06": {"distance_along_it_angstrom": [0.0, 1.43, 5.12, 7.44, 12.12, 16.5, 19.68], "uncorrected_energy_eV": [0.0, 1.81, -0.37, 0.06, 0.39, -0.27, -0.42], "lengths_angstrom": {"Si91–H290": [1.47, 1.7, 3.71, 2.68, 3.01, 5.38, 6.37], "Si91–H291": [2.54, 1.71, 1.48, 1.47, 1.48, 1.48, 1.48], "H290–H292": [1.8, 0.89, 0.74, 0.74, 0.74, 0.74, 0.74], "H291–H292": [0.75, 1.29, 2.5, 2.33, 2.6, 5.62, 5.76]}}, "r²SCAN": {"distance_along_it_angstrom": [0.0, 1.47, 5.04, 7.22, 12.69, 16.47, 19.17], "uncorrected_energy_eV": [0.0, 1.78, -0.43, 0.09, -0.04, -0.35, -0.48], "lengths_angstrom": {"Si91–H290": [1.47, 1.69, 3.96, 2.68, 3.7, 5.88, 6.35], "Si91–H291": [2.56, 1.7, 1.48, 1.47, 1.48, 1.48, 1.48], "H290–H292": [1.8, 0.89, 0.74, 0.74, 0.74, 0.74, 0.74], "H291–H292": [0.75, 1.28, 2.06, 2.2, 3.31, 5.75, 5.72]}}}, "hydrogen's_vibrations_in_r²SCAN": {"moving_atoms_with_all_others_held": ["H290", "H291", "H292"], "harmonic_modes_per_cm": {"start": [231, 299, 383, 509, 638, 677, 1039, 2258, 4271], "top": ["872i", 385, 605, 692, 1021, 1119, 1448, 1809, 2528], "end": [120, 148, 219, 346, 496, 678, 792, 2187, 4430]}, "zero_point_energy_to_add_eV": {"barrier": {"H": -0.043, "D": -0.031}, "reverse_barrier": {"H": 0.012, "D": 0.008}, "reaction_energy": {"H": -0.055, "D": -0.039}}}, "rates": {"about": "Estimates as (kT/h) exp(−barrier/kT), with any zero-point term above, and with no entropy or tunnelling. They are for atoms that already lie as at that end, so the supply of a reactant isn't in them. A barrier under 0.15 eV has none, nor has a path with no top between its ends, or an end that is held or that lies over a dip. The isotope ratio is from the harmonic partition functions of the modes above. An error of 0.1 eV is a factor of 18 at 125 °C, and of 6 at 400 °C.", "forward at 125 °C": {"log10_per_second": {"HSE06": -9.4, "HISS": -11.5, "r²SCAN": -8.9, "r²SCAN+rVV10": -8.8, "RPBE": -7.9}, "spread_in_decades": 3.6, "rate_over_that_with_D_for_every_moving_H": 2.4}, "forward at 400 °C": {"log10_per_second": {"HSE06": -0.1, "HISS": -1.3, "r²SCAN": 0.2, "r²SCAN+rVV10": 0.3, "RPBE": 0.8}, "spread_in_decades": 2.1, "rate_over_that_with_D_for_every_moving_H": 2.1}, "reverse at 125 °C": {"log10_per_second": {"HSE06": -15.5, "HISS": -17.6, "r²SCAN": -15.8, "r²SCAN+rVV10": -15.7, "RPBE": -15.2}, "spread_in_decades": 2.4, "rate_over_that_with_D_for_every_moving_H": 2.0}, "reverse at 400 °C": {"log10_per_second": {"HSE06": -3.6, "HISS": -4.9, "r²SCAN": -3.9, "r²SCAN+rVV10": -3.8, "RPBE": -3.5}, "spread_in_decades": 1.4, "rate_over_that_with_D_for_every_moving_H": 2.0}}, "electrons_in_HSE06": {"gap of Si, eV": 1.13, "start": {"iao_charges": {"H290": -0.12, "H291": -0.02, "H292": 0.04, "Si91": 0.67}}, "top": {"iao_charges": {"H290": -0.02, "H291": -0.26, "H292": 0.15, "Si91": 0.71}}, "end": {"iao_charges": {"H290": -0.01, "H291": -0.1, "H292": 0.0, "Si91": 0.67}}}, "ends_in_HSE06": {"start": [{"atom": "H290", "bonds_angstrom": {"Si91": 1.467}}, {"atom": "H291", "bonds_angstrom": {"H292": 0.75}}, {"atom": "H292", "bonds_angstrom": {"H291": 0.75}}, {"atom": "Si91", "bonds_angstrom": {"H290": 1.467, "O97": 1.649, "Si81": 2.322, "Si88": 2.339}, "bond_angles_degrees": [106.0, 108.2, 108.5, 109.5, 111.4, 113.0]}], "end": [{"atom": "H290", "bonds_angstrom": {"H292": 0.742}}, {"atom": "H291", "bonds_angstrom": {"Si91": 1.478}}, {"atom": "H292", "bonds_angstrom": {"H290": 0.742}}, {"atom": "Si91", "bonds_angstrom": {"H291": 1.478, "O97": 1.66, "Si81": 2.31, "Si88": 2.325}, "bond_angles_degrees": [107.1, 107.5, 108.2, 109.8, 111.2, 113.0]}]}, "near_atoms_in_HSE06_angstrom": {"start": {"H292": [0.49, 0.85, -0.57], "H290": [-0.46, -0.38, 0.34], "H291": [0.41, 1.1, -1.28], "Si91": [-1.16, -0.86, -0.86], "O129": [-2.01, -0.06, 2.08], "O97": [-2.27, -1.96, -0.33], "O272": [-0.09, -2.0, 2.15], "Si81": [0.39, -1.92, -2.23], "O103": [1.41, 2.75, 0.74], "Si88": [-2.29, 0.83, -2.01], "O101": [1.89, -2.65, 0.46], "O205": [-0.77, 2.25, 2.23], "Si217": [-1.55, -1.49, 2.71], "Si175": [-2.22, 1.54, 2.24], "Si92": [2.19, 2.85, -0.74], "Si119": [1.43, -2.59, 2.01], "Si275": [0.17, 3.4, 1.58], "Si84": [3.15, 0.97, -1.91], "Si76": [1.84, -0.45, -3.34], "O107": [-3.11, 2.12, 1.0], "Si75": [-0.92, 2.2, -3.37], "Si83": [0.55, 3.64, -2.22], "Si96": [-3.78, 1.86, -0.48], "O100": [-0.81, 4.27, 0.6], "Si94": [-3.37, -3.08, -0.79], "Si67": [0.45, 0.85, -4.72], "O105": [-3.91, -3.83, 0.56], "Si251": [-4.19, -3.27, 2.05], "Si87": [-5.01, 3.5, -1.8], "H104": [4.29, 4.9, 0.67], "O289": [-4.58, -4.46, 3.04], "O201": [5.51, 4.11, 4.04], "Si138": [-4.51, -5.42, 4.32]}, "top, those over 0.1 Å from the start": {"H292": [0.0, 0.0, 0.0], "H290": [-0.4, -0.61, 0.51], "H291": [0.17, 0.49, -1.19], "Si91": [-1.03, -0.73, -1.06], "O97": [-2.14, -1.83, -0.4], "Si94": [-3.27, -2.97, -0.79], "O105": [-3.81, -3.73, 0.56]}, "end, those over 0.1 Å from the start": {"H292": [-3.9, -6.7, 1.33], "H290": [-4.13, -6.05, 1.06], "H291": [-0.31, -0.18, 0.2], "O97": [-2.19, -1.89, -0.29], "Si94": [-3.31, -3.01, -0.76]}}, "other_routes_in_r²SCAN": ["Its start relaxed to quite another structure."], "in_a_second_code_eV": {"about": "r²SCAN single points on the same structures, over the start and uncorrected.", "VASP 6.6.1": {"top": 1.78, "end": -0.48}, "our DFT code": {"top": 1.78, "end": -0.48}}, "run_times": ["r²SCAN relaxation in our DFT code (289 atoms): 156 s on 16 vCPUs (AMD EPYC).", "r²SCAN single point with a search for lower states in our DFT code (289 atoms): 184 s on 32 vCPUs (AMD EPYC).", "searches for saddles and their ends with a learned potential, and not DFT (291 atoms): 127 s on one shared H100.", "r²SCAN single point in our DFT code, 2 runs (291 atoms): 126 to 131 s each on 16 vCPUs (Intel Xeon 6975P-C).", "r²SCAN relaxation of a reaction's end in our DFT code, 3 runs (291 atoms): 256 to 1,013 s each on 16 vCPUs (Intel Xeon).", "search of the reaction's routes with the learned potential PET-MAD (291 atoms): 1,115 s on 16 vCPUs (AMD EPYC).", "r²SCAN relaxation of a reaction's end in our DFT code (291 atoms): 14 s on one H100.", "r²SCAN elastic band in our DFT code (291 atoms): 130 s on one H100.", "r²SCAN single point with a search for lower states in our DFT code, 3 runs (291 atoms): 20 s each on one H100.", "HSE06 relaxation in our DFT code (289 atoms): 481 s on 32 vCPUs (AMD EPYC).", "HSE06 single point with a search for lower states in our DFT code, 4 runs (289 to 291 atoms): 74 to 83 s each on one H100.", "HSE06 relaxation of a reaction's end in our DFT code, 2 runs (291 atoms): 30 to 36 s each on one H100.", "HSE06 elastic band in our DFT code (291 atoms): 287 s on one H100.", "HISS single point with a search for lower states in our DFT code, 3 runs (291 atoms): 94 to 108 s each on one H100.", "HISS single point with a search for lower states in our DFT code (289 atoms): 100 s on one H200.", "RPBE single point with a search for lower states in our DFT code, 3 runs (291 atoms): 14 to 17 s each on one H100.", "RPBE single point with a search for lower states in our DFT code (289 atoms): 114 s on 32 vCPUs (AMD EPYC).", "r²SCAN+rVV10 single point with a search for lower states in our DFT code, 3 runs (291 atoms): 15 to 18 s each on one H100.", "r²SCAN+rVV10 single point with a search for lower states in our DFT code (289 atoms): 104 s on 32 vCPUs (AMD EPYC).", "r²SCAN displacements of hydrogen in our DFT code, 3 runs (291 atoms): 1,035 to 1,623 s each on 16 vCPUs (AMD EPYC, Intel Xeon, Intel Xeon 6975P-C)."]}